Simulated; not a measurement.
{"formula": "Ta2GaC", "space_group": "P6_3/mmc", "property": "shifts of the vibrations at Γ with pressure", "method": {"name": "harmonic modes at Γ, from force constants by perturbation theory in r²SCAN, in cells with 2% less and more volume, with the shape and atoms relaxed", "program": "The DFT code, with our own scripts for the modes and their slopes", "known_error": "In our only test on a metal, Sb, the slope was nearly twice the measured one, while in 14 insulators without moments, half of 62 measured slopes, all under 10 cm⁻¹ per GPa, were met within 0.4."}, "notes": ["A Grüneisen parameter is −d ln ν/d ln V, and a slope is that times the frequency over the bulk modulus, both at zero pressure and 0 K.", "In our tests, two codes' Grüneisen parameters differed by up to 0.15 for lines above 170 cm⁻¹, and mostly by up to 0.4 for those from 90 to 150, and none under 90 was compared. For a line near 90 cm⁻¹ that pressure softens fast, they were −5.9 and −4.4.", "The k-points can move a metal's low modes far: in our tests a denser mesh raised one by half in one metal, and made a large imaginary one real in another.", "The values leave out spin–orbit coupling."], "caution": "Some of these results are doubtful; see the notes after them.", "values": {"highest_mode_slope_cm-1_per_GPa": 3.4, "highest_mode_gruneisen_parameter": 1.05, "least_gruneisen_parameter_of_modes_from_50_cm-1": 0.9, "modes": [{"frequency_cm-1": 96, "symmetry": "E2g", "allowed_in": "Raman", "gruneisen_parameter": 1.9, "slope_cm-1_per_GPa": 0.9, "kinetic_energy_and_motion": "Ga 82%, Ta 18%"}, {"frequency_cm-1": 112, "symmetry": "E1u", "allowed_in": "infrared", "gruneisen_parameter": 2.7, "slope_cm-1_per_GPa": 1.4, "kinetic_energy_and_motion": "Ga 84%, Ta 16%"}, {"frequency_cm-1": 128, "symmetry": "E1g", "allowed_in": "Raman", "gruneisen_parameter": 1.6, "slope_cm-1_per_GPa": 1.0, "kinetic_energy_and_motion": "Ta 100%"}, {"frequency_cm-1": 129, "symmetry": "E2g", "allowed_in": "Raman", "gruneisen_parameter": 1.8, "slope_cm-1_per_GPa": 1.1, "kinetic_energy_and_motion": "Ta 82%, Ga 18%"}, {"frequency_cm-1": 150, "symmetry": "B1g", "allowed_in": "neither Raman nor infrared", "gruneisen_parameter": 0.9, "slope_cm-1_per_GPa": 0.7, "kinetic_energy_and_motion": "Ta 69%, Ga 31%"}, {"frequency_cm-1": 193, "symmetry": "A1g", "allowed_in": "Raman", "gruneisen_parameter": 1.59, "slope_cm-1_per_GPa": 1.5, "kinetic_energy_and_motion": "Ta 100%"}, {"frequency_cm-1": 242, "symmetry": "A2u", "allowed_in": "infrared", "gruneisen_parameter": 2.26, "slope_cm-1_per_GPa": 2.6, "kinetic_energy_and_motion": "Ga 84%, Ta 15%"}, {"frequency_cm-1": 623, "symmetry": "A2u", "allowed_in": "infrared", "gruneisen_parameter": 1.31, "slope_cm-1_per_GPa": 3.9, "kinetic_energy_and_motion": "C 97%; stretches Ta–C"}, {"frequency_cm-1": 664, "symmetry": "E2u", "allowed_in": "neither Raman nor infrared", "gruneisen_parameter": 1.05, "slope_cm-1_per_GPa": 3.3, "kinetic_energy_and_motion": "C 97%; stretches Ta–C"}, {"frequency_cm-1": 666, "symmetry": "E1u", "allowed_in": "infrared", "gruneisen_parameter": 1.05, "slope_cm-1_per_GPa": 3.4, "kinetic_energy_and_motion": "C 97%; stretches Ta–C"}], "other_modes_as_cm-1_and_gruneisen_parameter": [[63, 2.0], [95, 2.1], [244, 1.86], [625, 1.3]], "bulk_modulus_GPa": 209, "percent_change_of_axes_for_1_percent_of_volume": {"a": 0.35, "c": 0.31}}, "structure": {"cell": {"a": 3.105, "c": 13.572}, "sites": [["Ta", "4f", "1/3", "2/3", 0.5909], ["Ga", "2c", "1/3", "2/3", 0.25], ["C", "2a", 0, 0, 0]], "relaxed_in": "r²SCAN", "starting_structure": "a calculated one from the Materials Project"}, "ground_state": {"method": "r²SCAN", "program": "dft", "energy_above_hull_meV_per_atom": 0, "magnetic_order": "none"}, "notes_on_the_results": {"notes": ["If it's really a metal, free electrons largely hide the infrared lines.", "A separate calculation of its harmonic spectrum, by frozen waves, found no imaginary mode at its own wavevectors."]}, "run_times": {"this_property": ["r²SCAN relaxation in a fixed cell, 7 runs (8 atoms, 1,024 k-points): from 4 s (1 step) to 10 s (3 steps) on 16 vCPUs (AMD EPYC), summing to 51 s.", "r²SCAN DFPT Γ-point phonons with their ground state, 3 runs (8 atoms, 1,024 k-points): 97 s to 2.6 min each on 16 vCPUs (AMD EPYC), summing to 6.4 min.", "Together these used 1.9 vCPU-hours."]}}